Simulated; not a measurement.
{"formula": "SrCu2Ge", "space_group": "P6_3/mmc", "property": "band gap", "method": {"name": "HSE06, without phonons or spin–orbit coupling", "program": "dft", "known_error": "In our tests HSE06 closed several narrow gaps, of up to 0.3 eV, and an optical one of 0.75 eV. A zero can also be false where the real crystal has a lower symmetry."}, "values": {"band_gap_eV": 0.0}, "structure": {"cell": {"a": 4.209, "c": 10.588}, "sites": [["Sr", "2c", "1/3", "2/3", 0.25], ["Cu", "4f", "1/3", "2/3", 0.5383], ["Ge", "2a", 0, 0, 0]], "relaxed_in": "r²SCAN", "starting_structure": "a calculated one from the Alexandria database"}, "ground_state": {"method": "r²SCAN", "program": "dft", "energy_above_hull_meV_per_atom": 66, "band_gap_eV": 0.0, "magnetic_order": "none"}, "run_times": {"this_property": ["HSE06 single point with band energies (8 atoms, 147 k-points, bands at 7 k-points): 36 s on 16 vCPUs (AMD EPYC)."]}}